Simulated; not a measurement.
{"formula": "CaRu2Ge2", "space_group": "I4/mmm", "property": "electron–phonon coupling and superconductivity", "method": {"name": "Harmonic phonons and their coupling to the electrons by linear response in r²SCAN, without spin–orbit coupling, and then the isotropic Eliashberg equations, with an assumed μ* of 0.13, the conventional value (arXiv:cond-mat/9604124), which we take at the phonons' root mean square energy", "program": "dft", "known_error": "In our tests on 39 superconductors it gave 0.3 to 5.5 times the measured transition temperature, and typically 1.3 times, on 20 its λ was typically 1.5 times the value inferred from experiment, and a few metals that hardly superconduct, or don't, got transitions of up to 12 K."}, "notes": ["The mesh of phonons stands for a supercell 12 Å wide. The electrons' smearing of 0.4 eV, with which the phonons were calculated, can hide a weak charge-density wave. For the sums over the Fermi surface, the phonons and their coupling were interpolated onto a much denser mesh.", "A transition temperature of zero means that none was found down to 0.1 K."], "caution": "Some of these results are doubtful; see the notes after them.", "structure": {"cell": {"a": 4.259, "c": 9.948}, "sites": [["Ca", "2a", 0, 0, 0], ["Ru", "4d", 0, 0.5, 0.25], ["Ge", "4e", 0, 0, 0.3662]], "relaxed_in": "r²SCAN", "starting_structure": "a calculated one from the Materials Project"}, "values": {"electron_phonon_coupling_lambda": 0.2, "lambda_by_the_element_that_moves": {"Ca": 0.03, "Ru": 0.08, "Ge": 0.09}, "three_lowest_branches_share_of_lambda_percent": 47, "most_strongly_coupled_share_of_the_zone_that_gives_half_of_lambda_percent": 25, "superconducting_temperature_K": 0.0, "superconducting_temperature_at_other_mu_star_K": {"0.10": 0, "0.16": 0}, "superconducting_temperature_anisotropic_K": 0.0, "sommerfeld_coefficient_with_phonon_enhancement_mJ_per_K2_per_mol_of_formula_units": 4.7, "states_of_both_spins_at_fermi_level_per_eV_per_atom": 0.33, "plasma_energy_eV": 3.0, "root_mean_square_fermi_speed_1e6_m_per_s": 0.43, "coupling_weighted_logarithmic_mean_phonon_energy_meV": 16, "coupling_weighted_root_mean_square_phonon_energy_meV": 20, "lambda_times_mean_square_phonon_energy_meV2": 78, "phonon_energy_below_which_half_of_lambda_lies_meV": 16, "highest_phonon_energy_meV": 35}, "ground_state": {"method": "r²SCAN", "program": "dft", "energy_above_hull_meV_per_atom": 0, "magnetic_order": "none"}, "notes_on_the_results": {"notes": ["The density of states is averaged over much less than 0.1 eV, and a mean over that range differs from it.", "With an eighth of the points on the mesh for the Fermi surface, λ comes out 2% higher. The full mesh's density of states is within 3% of the converged one. The phonons' own mesh wasn't refined. At q = (0.5, 0, 0.5) in the reciprocal axes of the cell that is given, where a distortion would double the primitive cell, the phonons are merely interpolated, so an instability there could be missed.", "The remaining notes are on the crystal's structure and ground state.", "Learned potentials relaxed some other structures of this formula and put them higher, and DFT didn't calculate them, so one may still be lower."]}, "run_times": {"this_property": ["r²SCAN single point, 2 runs (5 atoms): 5 s (128 k-points) and 9 s (972 k-points) on 4 vCPUs (AMD EPYC).", "r²SCAN relaxation (5 atoms, 400 k-points, 2 steps): 7 s on 4 vCPUs (AMD EPYC).", "r²SCAN DFPT electron–phonon coupling with its ground state, Boltzmann resistivity and Eliashberg equations (5 atoms, 432 k-points, 16-point q-mesh, 8,192-point fine k- and q-mesh): 33 min on 16 vCPUs (AMD EPYC).", "Together these used 8.8 vCPU-hours."]}}